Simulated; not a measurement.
{"material": "amorphous Ti₃₉Ga₃₁Nb₂₀Al₁₀ oxide", "family": "optical oxide films and glasses", "design": {"base": "Ti", "second": "Al", "second_percent": 10, "third": "Nb", "third_percent": 20, "fourth": "Ga", "fourth_percent": 31}, "nominal_atomic_percent": {"Al": 3.45, "Ga": 10.71, "Nb": 6.91, "O": 65.46, "Ti": 13.47}, "method": "One cell of this glass, which learned potentials quenched from the melt and DFT then relaxed. One cell's values scatter about the glass's. Springs kept the hot anions from pairing. So fast a quench leaves more disorder than a real glass has, and the composition may really crystallise or unmix. VASP then calculated the cells in r²SCAN+rVV10 at one k-point, without spin. A cell counts as relaxed if no force is over 0.15 eV/Å. A learned potential proposes how the ions follow a strain or a field, and directions in which it slides are pinned. That can leave one cell's modulus a fifth too high. The moduli are Voigt's averages, an upper bound. Neighbours are counted within 1.32 times the cation's usual distance to its three nearest anions, and their means are over the cations. The mean bond length averages each kind of bond's median. The formation energy is from the elements' crystals and molecules, whose runs had their own cutoff and k-meshes, with no correction. The electrons' responses are plain r²SCAN's. The spectrum is of independent electrons on a finer mesh, with the empty bands raised by HSE06's shift. Tauc's line is fitted where α is 30,000 to 200,000 per cm, and no gap is given where it ends well below the cells' lowest transitions. The index is at 633 nm, from ε∞ in a finite field, with that spectrum's dispersion.", "check_against_measurements": {"summary": "Against measurements on dense films and bulk glasses of oxides and oxynitrides, this method's mean error, and its root-mean-square error in a change, were: density 1% low and 5% (45 cases); Young's modulus 18% low and 21% (29 cases); index 1% high and 3% (34 cases); dielectric constant κ 3% low and 37% (76 cases); Tauc gap 13% low and 23% (31 cases, and 1 with no value). Over amorphous materials of all sorts, they were 1% high and 2% for 50 bond lengths, and 1% high and 13% for 53 coordination numbers. No formation energy or thermal conductivity was compared.", "properties": {"density": {"bar": "met", "least_change_taken_as_resolved": "12%"}, "Young's modulus": {"bar": "missed, with an error in a change of 21% (23% among films), against a bar of 11% and 64% for predicting no change", "least_change_taken_as_resolved": "26%"}, "refractive index": {"bar": "missed, with an error in a change of 4.1% among films, against a bar of 3.5% and 19% for predicting no change", "least_change_taken_as_resolved": "7%"}, "dielectric constant κ": {"bar": "missed, with an error in a change of 37% (45% among films), against a bar of 15% and 90% for predicting no change", "least_change_taken_as_resolved": "57%"}, "Tauc gap": {"bar": "missed, with an error in a change of 23%, against a bar of 9% and 39% for predicting no change", "least_change_taken_as_resolved": "26%"}, "mean bond length": {"bar": "missed, with an error in a change of 2.7% among films, against a bar of 2% and 22% for predicting no change", "least_change_taken_as_resolved": "4%"}, "mean coordination number": {"bar": "missed, with an error in a change of 13% (15% among films), against a bar of 10% and 69% for predicting no change", "least_change_taken_as_resolved": "17%"}}}, "atoms_in_the_cell": {"Al": 4, "Ga": 11, "Nb": 7, "O": 66, "Ti": 13}, "density_g_per_cm3": 4.471, "youngs_modulus_gpa": 117.492, "mean_coordination": 5.229, "mean_bond_length_angstrom": 1.922, "formation_energy_ev_per_atom": -2.82, "static_dielectric_constant": 19.352, "refractive_index": 2.135, "tauc_gap_ev": 4.227, "bulk_modulus_gpa": 102.231, "shear_modulus_gpa": 44.897, "electronic_dielectric_constant": 4.353, "hse06_gap_between_levels_at_gamma_ev": 4.274, "failures": [], "structure_from_the_learned_potential": {"cubic_cell_side_angstrom": 10.606, "positions_angstrom": {"Al": [[6.805, 0.527, 9.58], [9.251, 1.144, 3.133], [3.359, 0.046, 6.458], [9.263, 1.41, 9.056]], "Ga": [[2.027, 7.426, 4.473], [3.891, 7.405, 7.377], [4.06, 1.006, 0.666], [7.301, 3.076, 7.249], [1.528, 5.826, 7.044], [5.334, 1.674, 5.12], [3.941, 3.619, 3.352], [8.926, 5.903, 1.247], [2.81, 5.033, 9.566], [3.821, 3.659, 7.059], [4.675, 6.733, 2.595]], "Nb": [[5.955, 3.608, 9.905], [6.893, 9.522, 1.919], [9.907, 9.834, 0.43], [9.934, 5.999, 4.081], [1.637, 1.779, 2.271], [1.599, 1.697, 8.907], [0.922, 3.0, 5.294]], "O": [[0.29, 1.867, 3.725], [5.37, 7.06, 6.224], [6.951, 10.288, 7.975], [9.432, 4.566, 0.149], [1.368, 5.787, 3.954], [9.67, 9.338, 6.694], [2.419, 7.243, 6.232], [7.008, 9.456, 5.561], [2.441, 0.058, 2.711], [2.021, 4.241, 6.197], [10.416, 6.352, 6.43], [2.099, 5.921, 0.391], [4.426, 9.287, 7.021], [9.382, 0.176, 4.67], [7.168, 4.642, 6.046], [2.751, 3.138, 8.63], [7.62, 0.325, 2.76], [10.49, 6.386, 2.139], [0.929, 8.168, 8.381], [8.363, 2.656, 3.217], [4.43, 4.421, 5.397], [3.478, 5.218, 2.58], [5.93, 5.642, 3.453], [6.292, 9.663, 0.04], [9.109, 1.214, 7.335], [5.045, 0.071, 2.03], [4.363, 4.311, 10.342], [1.874, 10.074, 5.582], [6.906, 5.171, 9.252], [1.134, 3.617, 1.773], [10.367, 0.676, 1.71], [9.253, 6.269, 8.704], [10.082, 4.25, 4.913], [4.713, 7.289, 0.87], [5.602, 2.841, 3.694], [5.419, 1.581, 10.156], [8.767, 8.953, 1.636], [3.395, 7.961, 3.409], [4.457, 0.047, 4.761], [7.596, 6.926, 0.575], [6.988, 1.72, 5.936], [0.962, 8.97, 0.388], [3.52, 2.357, 1.891], [3.26, 7.974, 9.092], [8.954, 4.064, 7.559], [0.938, 1.916, 6.739], [5.517, 3.425, 7.927], [7.797, 7.451, 7.377], [0.265, 8.104, 4.318], [8.456, 0.495, 10.353], [3.49, 5.578, 7.91], [7.545, 2.27, 8.998], [8.481, 5.207, 2.907], [2.511, 0.163, 8.166], [10.527, 2.647, 9.265], [3.956, 1.808, 6.386], [2.095, 1.448, 0.119], [5.84, 7.768, 8.868], [1.046, 5.148, 8.719], [2.453, 2.709, 4.04], [5.825, 8.484, 3.019], [3.544, 9.914, 10.549], [6.738, 3.683, 1.096], [9.011, 8.637, 9.569], [8.446, 6.629, 5.008], [0.171, 0.156, 9.335]], "Ti": [[1.599, 5.338, 1.961], [4.011, 9.815, 3.236], [9.981, 4.507, 9.102], [7.429, 6.894, 9.392], [6.291, 8.797, 7.001], [8.614, 5.826, 6.747], [0.164, 9.659, 5.274], [7.146, 3.8, 2.842], [9.793, 8.068, 8.075], [1.944, 9.306, 9.449], [5.791, 5.569, 5.283], [8.176, 0.216, 6.236], [4.718, 8.479, 10.223]]}}, "structure_relaxed_by_dft": {"cubic_cell_side_angstrom": 10.596, "positions_angstrom": {"Al": [[6.794, 0.514, 9.575], [9.229, 1.137, 3.132], [3.36, 0.041, 6.449], [9.256, 1.403, 9.051]], "Ga": [[2.025, 7.432, 4.468], [3.904, 7.392, 7.371], [4.029, 1.01, 0.672], [7.3, 3.065, 7.24], [1.533, 5.817, 7.031], [5.321, 1.668, 5.098], [3.937, 3.638, 3.362], [8.928, 5.934, 1.257], [2.804, 5.008, 9.56], [3.819, 3.666, 7.046], [4.714, 6.751, 2.598]], "Nb": [[5.949, 3.576, 9.901], [6.873, 9.489, 1.914], [9.887, 9.816, 0.443], [9.928, 5.993, 4.09], [1.605, 1.819, 2.236], [1.576, 1.697, 8.851], [0.922, 2.979, 5.284]], "O": [[0.273, 1.864, 3.726], [5.373, 7.06, 6.19], [6.962, 10.264, 7.97], [9.45, 4.582, 0.181], [1.374, 5.78, 3.964], [9.659, 9.329, 6.688], [2.426, 7.243, 6.227], [7.017, 9.444, 5.544], [2.41, 0.086, 2.714], [2.026, 4.224, 6.189], [10.404, 6.335, 6.405], [2.106, 5.94, 0.38], [4.435, 9.283, 7.019], [9.367, 0.172, 4.671], [7.157, 4.63, 6.05], [2.734, 3.145, 8.627], [7.609, 0.307, 2.752], [10.497, 6.408, 2.157], [0.926, 8.174, 8.352], [8.344, 2.645, 3.247], [4.439, 4.423, 5.365], [3.485, 5.246, 2.583], [5.952, 5.591, 3.425], [6.291, 9.632, 0.024], [9.1, 1.223, 7.319], [5.028, 0.027, 2.029], [4.363, 4.293, 10.339], [1.885, 10.051, 5.57], [6.922, 5.145, 9.257], [1.124, 3.653, 1.785], [10.345, 0.707, 1.697], [9.233, 6.265, 8.691], [10.09, 4.238, 4.907], [4.732, 7.279, 0.853], [5.602, 2.831, 3.665], [5.409, 1.562, 10.147], [8.775, 8.936, 1.66], [3.397, 7.971, 3.396], [4.443, 0.038, 4.763], [7.577, 6.935, 0.581], [6.975, 1.713, 5.924], [0.961, 8.966, 0.391], [3.507, 2.371, 1.892], [3.247, 7.969, 9.077], [8.954, 4.064, 7.553], [0.967, 1.908, 6.77], [5.512, 3.423, 7.924], [7.788, 7.454, 7.382], [0.251, 8.096, 4.321], [8.442, 0.483, 10.346], [3.496, 5.567, 7.899], [7.536, 2.26, 8.992], [8.494, 5.2, 2.912], [2.508, 0.145, 8.155], [10.507, 2.652, 9.265], [3.952, 1.804, 6.388], [2.08, 1.447, 0.12], [5.804, 7.723, 8.826], [1.033, 5.163, 8.717], [2.438, 2.713, 4.035], [5.883, 8.398, 3.025], [3.533, 9.895, 10.544], [6.769, 3.662, 1.078], [9.012, 8.625, 9.582], [8.407, 6.603, 5.012], [0.164, 0.171, 9.32]], "Ti": [[1.613, 5.378, 1.961], [3.939, 9.829, 3.232], [9.967, 4.505, 9.112], [7.403, 6.867, 9.381], [6.289, 8.782, 6.987], [8.608, 5.823, 6.74], [0.161, 9.656, 5.274], [7.144, 3.8, 2.829], [9.78, 8.065, 8.079], [1.948, 9.298, 9.441], [5.812, 5.568, 5.257], [8.154, 0.217, 6.23], [4.709, 8.47, 10.202]]}}, "run_times": ["melt and quench on the learned potential PET-MAD-S 1.6 (with VASP's single points, to correct its pressure), 6 runs (96 to 104 atoms): 5,961 to 7,660 s each on 4 vCPUs (AMD EPYC).", "r²SCAN+rVV10 relaxation in VASP, 6 runs (96 to 104 atoms): 1,222 to 16,218 s each on 16 vCPUs (AMD EPYC).", "r²SCAN response to a field in VASP, 4 runs (96 to 104 atoms): 1,176 to 3,071 s each on 16 vCPUs (AMD EPYC).", "r²SCAN+rVV10 force constants in VASP, 4 runs (96 to 104 atoms): 815 to 3,652 s each on 16 vCPUs (AMD EPYC).", "r²SCAN+rVV10 elastic constants in VASP, with no result: 7,175 s on 16 vCPUs (AMD EPYC).", "HSE06 levels in VASP, 4 runs (96 to 104 atoms): 238 to 399 s each on 16 vCPUs (AMD EPYC).", "r²SCAN optical spectrum in VASP, 4 runs (96 to 104 atoms): 544 to 1,121 s each on 16 vCPUs (AMD EPYC, Intel Xeon).", "r²SCAN+rVV10 elastic constants in VASP, 5 runs (96 to 104 atoms): 1,735 to 3,147 s each on 16 vCPUs (AMD EPYC)."]}